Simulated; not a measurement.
{"formula": "ScTiSi2", "space_group": "Amm2", "property": "orbital make-up of the electronic states", "method": {"name": "r²SCAN, with Löwdin's projections of the states", "program": "our DFT code", "known_error": "In our tests on 61 crystals, our DFT code and VASP agreed within 0.05 eV on a centre and 1 point on a share nine times in ten, but another choice of orbitals often changes a share by 10 to 60% of itself, and typically moves a centre by 0.1 eV, or by 0.3 for an early metal's d and 0.7 for a metal's p."}, "notes": ["Our DFT code projects the states on free atoms' orbitals, made orthogonal by Löwdin's method, and our own script averages over energy, so counts and shares are approximate.", "A shell's centre is the mean energy of the middle 80% of its filled states, over all its element's atoms, and its marks are the means around their 10% and 90% points. Its count includes its share of the bonds, so a formally empty shell has one too.", "Energies are from the Fermi level, and states are counted down to −17 eV. A shell may have gaps between its marks, so its centre is a mean and needn't be a level. Weight in a distant band can pull a mark far out, and the centre too.", "Densities of states are of both spins, and are converged to about 5%, except beside narrow peaks and in dips. Those at the Fermi level are averaged over about 0.1 eV, so beside a steep edge they take in its tail.", "The rest of the states lies in shells that aren't named, such as most elements' outer s, or in no orbital, as between the atoms. Most metals' empty p shells aren't projected on, so their neighbours' counts and shares take in part of that weight.", "The d shell of Sc is wide enough to take in part of the neighbours' states, so its weight in the filled states and at the Fermi level can be too high."], "values": {"filled_shells": {"Sc 3d": {"electrons_per_atom": 2.1, "centre_eV": -2.08, "lower_mark_eV": -6.3, "upper_mark_eV": -0.3}, "Ti 3d": {"electrons_per_atom": 3.0, "centre_eV": -1.65, "lower_mark_eV": -4.9, "upper_mark_eV": -0.3}, "Si 3p": {"electrons_per_atom": 3.1, "centre_eV": -3.55, "lower_mark_eV": -7.5, "upper_mark_eV": -1.5}}, "states_at_the_fermi_level_per_eV_per_atom": 0.43, "mean_states_per_eV_per_atom_in_ranges_from_the_fermi_level": {"−1.5 to 0 eV": 0.58, "−0.3 to 0 eV": 0.51, "0 to 0.3 eV": 0.5, "0 to 1.5 eV": 0.57}, "shares_at_the_fermi_level_percent": {"Ti 3d": 56, "Sc 3d": 30, "Si 3p": 7, "the rest": 7}, "states_at_the_fermi_level_per_eV_per_atom_of_its_element": {"Sc 3d": 0.51, "Ti 3d": 0.97, "Si 3p": 0.065}}, "structure": {"cell": {"a": 3.643, "b": 3.731, "c": 9.625}, "sites": [["Sc", "2a", 0, 0, 0], ["Ti", "2b", 0.5, 0, 0.2802], ["Si", "2a", 0, 0, 0.7258], ["Si", "2b", 0.5, 0, 0.5615]], "relaxed_in": "r²SCAN", "starting_structure": "a calculated one from the Open Quantum Materials Database"}, "ground_state": {"method": "r²SCAN", "program": "our DFT code", "energy_above_hull_meV_per_atom": 53, "magnetic_order": "none"}, "notes_on_the_results": {"notes": ["Within 1.5 eV of the Fermi level the density of states, per eV and atom and averaged over about 0.1 eV, is highest (0.80) at the upper end of that range. Within 1.5 eV of the Fermi level it is lowest (0.28) at +0.60 eV."]}, "run_times": {"this_property": ["Our DFT code, r²SCAN single point with density of states (4 atoms, 10×10×10 k-mesh, 6,498-point k-mesh for the density of states): 18 s on 16 vCPUs (AMD EPYC)."]}}